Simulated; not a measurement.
{"formula": "SrAu2Ge", "space_group": "Cmcm", "property": "Mössbauer parameters", "of": {"nucleus": "197Au"}, "method": {"name": "r²SCAN", "program": "dft", "known_error": "Those of linear gold(I) were 11 to 38% too small, and those of square-planar gold(III) up to 1.9 mm/s off, most of all where the measured one is near zero."}, "notes": ["Spin–orbit coupling is left out, which can move the gradients at and beside Au. In our tests it moved some heavy elements' by next to nothing, and Bi's in Bi₂Se₃ by over half.", "The line was fitted to shifts from −1.47 to +2.45 mm/s, so one outside that range may be further off."], "values": {"sites": {"Au": {"isomer_shift_mm_per_s": null, "quadrupole_splitting_mm_per_s": -2.01, "Vzz_1e21_V_per_m2": -18.9, "asymmetry": 0.16, "Vzz_axis": "towards a neighbouring Au"}}}, "structure": {"cell": {"a": 4.522, "b": 10.77, "c": 7.213}, "sites": [["Sr", "4c", 0, 0.0611, 0.25], ["Au", "8f", 0, 0.3594, 0.0545], ["Ge", "4c", 0, 0.7713, 0.25]], "relaxed_in": "r²SCAN", "starting_structure": "a calculated one from the Alexandria database"}, "ground_state": {"method": "r²SCAN", "program": "dft", "energy_above_hull_meV_per_atom": 78, "magnetic_order": "none"}, "notes_on_the_results": {"notes": ["The parameters are for atoms at rest. Velocities are for the γ ray of 77.3 keV. The splitting has the sign of eQVzz, for the ground level's tabulated quadrupole moment Q of +547 mb (Stone, IAEA, INDC(NDS)-0833, 2021).", "At Au the isomer shift comes out as +3.46 mm/s.", "By Löwdin's projections in the DFT code, Au's d orbitals hold 9.64 electrons, and dxy + dx²−y² − (dxz + dyz)/2 − dz² is +0.06, with z along the axis of Vzz. These counts move charge from anions to cations, so they compare only between sites with like neighbours, and to about 0.03 electron. A positive imbalance makes Vzz more positive, but uneven p orbitals, which aren't counted, often outweigh it.", "The isomer shift is against a source in Pt, from the density at the nucleus by a straight line that is fitted to the measured shifts of 12 sites. It misses those by nearly a fifth of their range, so the shift isn't given as a value."]}, "run_times": {"this_property": ["r²SCAN single point with electric field gradients (8 atoms, 2,240 k-points): 2.6 min on 4 vCPUs (Intel Xeon).", "r²SCAN single point with electric field gradients on a coarser k-mesh as a check (8 atoms, 1,120 k-points): 53 s on 4 vCPUs (Intel Xeon).", "r²SCAN single point (8 atoms, 540 k-points): 38 s on 4 vCPUs (AMD EPYC).", "Together these used 16 vCPU-minutes."]}}